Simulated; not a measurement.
{"formula": "KLiCdO2", "space_group": "C2/m", "property": "refractive index and optical absorption", "method": {"name": "r²SCAN by independent particles, moved to HSE06's gap, without excitons, local fields, phonons or spin–orbit coupling", "program": "dft", "known_error": "In our tests on 54 crystals with direct gaps over 1.2 eV, it missed the refractive index measured below the gap by 3% on average, while Abbe numbers were about a quarter too high, and absorption near the edge was often only half the measured."}, "notes": ["The onsets share the error of HSE06's gap. In our tests on 31 oxides and halides of Zn, Cd, Ga, In, Ge, Sn or Sb, HSE06's gap was nearly always narrower than the measured one, by 0.55 eV on average.", "The remaining notes are on the crystal's structure and ground state.", "The gap of an oxide of Zn, Cd, In or tetravalent Sn in r²SCAN is often half the real one."], "values": {"refractive_index_at_long_wavelengths": 1.84, "electronic_permittivity": 3.39, "refractive_index_at_589_nm": 1.93, "refractive_index_at_589_nm_by_polarisation": {"at 14° from c": 1.83, "along b": 1.96, "at 24° from a": 1.99}, "birefringence_at_long_wavelengths": 0.114, "birefringence_at_589_nm": 0.154, "abbe_number": null, "onset_of_direct_absorption_at_1_per_μm_eV": 2.68, "onset_above_band_gap_eV": 0.06, "onset_of_direct_absorption_at_10_per_μm_eV": 3.47, "direct_absorption_at_589_nm_per_μm": 0, "efficiency_of_an_ideal_solar_cell_0.5_μm_thick_by_direct_absorption_percent": 8.7}, "structure": {"cell": {"a": 11.49, "b": 3.56, "c": 7.582, "beta": 100.35}, "sites": [["K", "4i", 0.1753, 0, 0.1541], ["Li", "4i", 0.1879, 0, 0.5511], ["Cd", "4i", 0.4568, 0, 0.3055], ["O", "4i", 0.1385, 0, 0.8], ["O", "4i", 0.3601, 0, 0.5615]], "relaxed_in": "r²SCAN", "starting_structure": "a calculated one from the Alexandria database"}, "ground_state": {"method": "r²SCAN", "program": "dft", "energy_above_hull_meV_per_atom": 0, "magnetic_order": "none"}, "notes_on_the_results": {"notes": ["Every transition is moved up by 0.94 eV, which makes the least direct gap 2.66 eV, as in HSE06. The band gap in HSE06 is 2.62 eV, and without phonons nothing is absorbed between the two.", "The transition across r²SCAN's least direct gap, at Γ, is allowed: its Kane energy 2|p|²/m is 1.07 eV, as a mean over polarisations.", "Some polarisation reaches 1 per μm at 2.66 eV, and at 2.95 eV all of them do, a spread of 0.30 eV. The first polarisation lies along b and the last at 5° from c, 90° apart.", "Up to 10 eV, the mean ε₂, smoothed by 0.1 eV, has peaks of 1.9 at 6.1 eV and 2.6 at 8.9 eV.", "The mean index rises by 0.1107 from 656 to 486 nm, for an Abbe number of 8.4, which doesn't count, since the crystal absorbs at or near those wavelengths.", "Sunlight (AM1.5G) offers 4.8 mA/cm² above the band gap of 2.62 eV, of which a film 500 nm thick on a mirror, with no reflection at its front, absorbs 4.1. With only the radiative loss of a perfect absorber with that gap, a film's efficiency would be 8.7%."]}, "run_times": {"this_property": ["HSE06 single point with band energies (10 atoms, 60 k-points, bands at 3 k-points): 10 s on 16 vCPUs (AMD EPYC).", "r²SCAN single point with independent-particle optics (10 atoms, 120 k-points, 60-point k-mesh for the optics, 77 bands, k·p interpolation between the k-points): 61 s on 4 vCPUs (Intel Xeon).", "r²SCAN single point with independent-particle optics (10 atoms, 120 k-points, 1 k-point for the optics, 16 empty bands): 12 s on 4 vCPUs (AMD EPYC).", "Together these used 7.5 vCPU-minutes."]}}